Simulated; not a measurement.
{"formula": "BaCu2SnSeS3", "space_group": "P1", "property": "piezoelectric response", "method": {"name": "r²SCAN+rVV10, from the Berry phases and stresses of strained cells, the Born charges and the vibrations at Γ, at 0 K, with the response to a field in r²SCAN", "program": "dft", "known_error": "In our tests of r²SCAN on three crystals like wurtzite, d₃₃ was 2 to 20% from the measured one, and a soft crystal's coefficients, or those whose electrons' and atoms' parts largely cancel, can be much further off."}, "notes": ["The coefficients are the independent ones of one domain, in Voigt's notation, with x along a and y in the plane of a and b. e is for a held strain, and d for a free crystal. Both change sign in the inverted crystal.", "The values leave out spin–orbit coupling.", "The remaining notes are on the crystal's structure and ground state.", "r²SCAN+rVV10 puts Cu's and Ag's filled d levels too high, so such a compound's gap is typically 0.6 to 1.1 eV too narrow, and can close."], "caution": "The crystal's structure or ground state is in some doubt; see the notes after the results.", "structure": {"cell": {"a": 6.273, "b": 6.442, "c": 6.338, "alpha": 60.68, "beta": 60.45, "gamma": 79.04}, "sites": [["Ba", "1a", 0, 0, 0], ["Cu", "1a", 0.1981, 0.6132, 0.6552], ["Cu", "1a", 0.7738, 0.3732, 0.4918], ["Sn", "1a", 0.4936, 0.4932, 0.0094], ["Se", "1a", 0.4927, 0.8483, 0.5853], ["S", "1a", 0.1379, 0.4909, 0.4174], ["S", "1a", 0.5048, 0.1598, 0.9288], ["S", "1a", 0.8502, 0.4955, 0.0648]], "relaxed_in": "r²SCAN+rVV10", "starting_structure": "a calculated one from the Open Quantum Materials Database"}, "values": {"largest_longitudinal_e_C_per_m2": 0.35, "largest_longitudinal_d_pC_per_N": 7.8, "largest_shear_d_pC_per_N": 17.1, "size_of_hydrostatic_d_pC_per_N": 1.7, "largest_longitudinal_g_mV_m_per_N": 83.7, "largest_thickness_coupling_k2_percent": 1.4, "largest_shear_thickness_coupling_k2_percent": 3.1, "largest_clamped_film_e31f_C_per_m2": 0.35, "largest_harvesting_figure_GPa": 1.3, "e_C_per_m2": {"e11": 0.18, "e12": 0.1, "e13": -0.11, "e14": 0.03, "e15": -0.03, "e16": 0.16, "e21": 0.16, "e22": -0.11, "e23": 0.09, "e24": -0.14, "e25": 0.04, "e26": 0.08, "e31": 0.01, "e32": -0.02, "e33": 0.32, "e34": 0.02, "e35": -0.09, "e36": 0.1}, "d_pC_per_N": {"d11": 2.2, "d12": 1.3, "d13": -2.3, "d14": 0.7, "d15": -4.5, "d16": 9.1, "d21": 3.4, "d22": -4.8, "d23": 2.1, "d24": -8.8, "d25": 0.2, "d26": 5.2, "d31": -1.4, "d32": -2.3, "d33": 4.7, "d34": -1.9, "d35": -6.4, "d36": 8.8}}, "ground_state": {"method": "r²SCAN+rVV10", "program": "dft", "energy_above_hull_meV_per_atom": 34, "magnetic_order": "none"}, "notes_on_the_results": {"notes": ["Elastic constants, with the atoms free and no field: C₁₁ = 77.5, C₁₂ = 29.6, C₁₃ = 35.0, C₂₂ = 50.6, C₂₃ = 25.4, C₃₃ = 96.3, C₄₄ = 20.8, C₅₅ = 18.8 and C₆₆ = 17.8 GPa, among others.", "The longitudinal e is largest in size along (x, y, z) = (−0.21, 0.04, 0.98), at +0.35 C/m². Of that, −0.16 comes from the electrons with the atoms held, and +0.51 from the atoms' shifts.", "A plate's most nearly longitudinal thickness vibration has a coupling k² of up to 1.4%, with the plate's normal along (x, y, z) = (0.84, 0.53, −0.11). Along it, the static permittivity with the cell held is 10.9, and the stiffness against stretching is 77 GPa. A shear thickness vibration's k² is up to 3.1%, with the normal along (x, y, z) = (0.36, 0.93, 0.05). Its motion is along (x, y, z) = (0.72, −0.32, −0.61), with an e of 0.21 C/m² in size and a stiffness at zero field of 15.7 GPa. The static permittivity along that normal is 10.3.", "In a film that its substrate holds in the plane, the transverse coefficient e₃₁,f, which is the charge on its faces for a stretch in the plane, is up to 0.35 C/m² in size, with the film's normal along (x, y, z) = (0.00, 0.94, 0.35). With that normal, e₃₁,f is +0.35 C/m² for a stretch along (x, y, z) = (−0.39, −0.32, 0.86), against +0.18 for one across that. Of the +0.35, −0.13 comes from the electrons with the atoms held, and +0.48 from the atoms' shifts. The harvesting figure e₃₁,f²/ε is up to 1.3 GPa, with the normal along (x, y, z) = (−0.04, 0.95, 0.32), where the film's relative permittivity is 10.3.", "In size, the largest longitudinal d is 7.8 pC/N, along (x, y, z) = (−0.18, 0.92, 0.35). The largest voltage coefficient g of a plate with electrodes on its faces, which is d over the free crystal's permittivity, both along its normal, is 83.7 mV m/N, along (x, y, z) = (−0.19, 0.93, 0.33). The largest shear coefficient of any cut is 17.1 pC/N in size, with the field along (x, y, z) = (0.44, 0.44, 0.78), and the shear in the plane normal to the field. The hydrostatic coefficient, which is the polarisation that an equal pressure on all sides gives, is 1.7 pC/N in size.", "The remaining notes are on the crystal's structure and ground state.", "The crystal's relaxation moved far from the starting structure."]}, "run_times": {"this_property": ["r²SCAN+rVV10 finite-difference Γ-point phonons with their ground state (8 atoms, 5×5×5 k-mesh): 3.3 min on 16 vCPUs (AMD EPYC).", "r²SCAN DFPT permittivity and Born charges with their ground state (8 atoms, 5×5×5 k-mesh, further k-points of its own for the field's response): 1.9 min on 16 vCPUs (AMD EPYC).", "r²SCAN+rVV10 single point with Berry-phase polarisation, 13 runs (8 atoms, 180 k-points): 10 to 17 s each on 16 vCPUs, summing to 3.0 min.", "Together these used 2.2 vCPU-hours."]}}